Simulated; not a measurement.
{"formula": "SrTa2O6", "space_group": "Pnma", "property": "the gap and the moments in a hybrid functional", "method": {"name": "a hybrid functional, starting from the crystal as relaxed in r²SCAN", "program": "dft", "settings": {"hybrid": "B3LYP"}, "run_in": "B3LYP", "as_run": ["The DFT code calculated the crystal as relaxed in r²SCAN, with no atom moved, in B3LYP, which has 20% exact exchange at every range, with parameters fitted to molecules."], "in_general": "Bands and any moments are made self-consistent in the hybrid from the ground state's magnetic order, with atoms held and without spin–orbit coupling. The less a crystal screens, the more exact exchange it needs. In our tests against 125 nonmagnetic solids' measured gaps, HSE06 was mostly nearer where PBE0 gave under 5 eV, which averaged 0.5 too wide. PBE0 was nearer above. Beyond 6.5 eV both fell short. The DFT code gives the levels and the moments, and our own scripts find the band edges among them."}, "notes": ["The DFT code calculated the crystal as relaxed in r²SCAN, with no atom moved, in B3LYP, which has 20% exact exchange at every range, with parameters fitted to molecules."], "structure": {"cell": {"a": 11.044, "b": 7.638, "c": 5.625}, "sites": [["Sr", "4c", 0.0394, 0.25, 0.0378], ["Ta", "8d", 0.1426, 0.5043, 0.5354], ["O", "4c", 0.1461, 0.25, 0.4695], ["O", "4c", 0.3702, 0.25, 0.1384], ["O", "8d", 0.0242, 0.5337, 0.2819], ["O", "8d", 0.2134, 0.0489, 0.859]], "relaxed_in": "r²SCAN", "starting_structure": "a measured one from the Crystallography Open Database"}, "values": {"band_gap_by_B3LYP_in_eV": 5.18}, "notes_on_the_results": {"notes": ["Band gap (B3LYP): 5.18 eV, direct, at Γ. r²SCAN's own gap is 3.83 eV, and direct."]}, "run_times": {"this_calculation": ["B3LYP single point with band energies (36 atoms, 18 k-points, bands at 6 k-points): 96 s on 16 vCPUs (AMD EPYC)."]}}